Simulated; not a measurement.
{"series": "The ions of Mo(NtBu)ₙCl, in the gas", "what_changes": "the number of NtBu ligands, n", "about": "These values are gathered from the members' own records, and the series may have further members that aren't given here. A pair of members is compared in the methods that have both. The methods disagree on it if two put it in opposite orders, each by more than any stated margin, and it's otherwise too close to tell if one is within that margin. Signs are counted likewise. A percentage is null where the mean size is within the margin. Agreement between methods doesn't show that they're right.", "quantities": [{"quantity": "the vertical ionisation energy, in eV", "methods_and_checks": ["Single points in PySCF, in a triple-zeta basis with diffuse functions (quadruple zeta for CCSD(T)), on ωB97X-D3(BJ) structures, with a shared spin–orbit shift and, unless the value is vertical, zero-point energy. A member may never have been made. The check that follows covers only the members that are marked as within it. On 24 measured vertical ionisation energies of transition metals' compounds (d⁰ and d¹⁰ halides and oxides, metallocenes and two carbonyls), ωB97M-V is off by a mean of 0.22 eV (2.3%), which passes the limit of 5% that was set beforehand, as do its trends."], "members": [{"member": "MoCl", "ωB97M-V": 8.03, "PBE0-D3(BJ)": 8.19, "r²SCAN-D4": 8.35, "B2GP-PLYP-D3(BJ)": 8.07, "CCSD(T)": 8.17}, {"member": "Mo(NtBu)Cl", "note": "In the reference determinant of CCSD(T), Mo(NtBu)Cl⁺ at the neutral's structure is a mixture of spins (⟨S²⟩ is 2.17, against 2.00 for a pure triplet), which makes CCSD(T) and B2GP-PLYP-D3(BJ) less sure.", "ωB97M-V": 7.78, "PBE0-D3(BJ)": 7.83, "r²SCAN-D4": 7.91, "B2GP-PLYP-D3(BJ)": 7.98, "CCSD(T)": 7.94}, {"member": "Mo(NtBu)2Cl", "note": "In the reference determinant of B2GP-PLYP-D3(BJ), Mo(NtBu)2Cl is a mixture of spins (⟨S²⟩ is 0.91, against 0.75 for a pure doublet), which makes B2GP-PLYP-D3(BJ) less sure.", "ωB97M-V": 7.84, "PBE0-D3(BJ)": 7.74, "r²SCAN-D4": 7.64, "B2GP-PLYP-D3(BJ)": 7.39}], "agreement": {"margin": 0.05, "all methods": {"on_each_member's_sign": {"agree": 3, "disagree": 0}, "on_each_pair's_order": {"agree": 2, "disagree": 1}}, "PBE0-D3(BJ) against ωB97M-V": {"on_each_member's_sign": {"agree": 3, "disagree": 0}, "on_each_pair's_order": {"agree": 2, "disagree": 1}, "mean_difference": 0.0367, "mean_absolute_difference_as_percent_of_the_mean_size": 1.3, "mean_absolute_difference_in_changes_between_members_as_percent_of_their_mean_size": 104.0}, "r²SCAN-D4 against ωB97M-V": {"on_each_member's_sign": {"agree": 3, "disagree": 0}, "on_each_pair's_order": {"agree": 2, "disagree": 1}, "mean_difference": 0.0833, "mean_absolute_difference_as_percent_of_the_mean_size": 2.7, "mean_absolute_difference_in_changes_between_members_as_percent_of_their_mean_size": 208.0}, "B2GP-PLYP-D3(BJ) against ωB97M-V": {"on_each_member's_sign": {"agree": 3, "disagree": 0}, "on_each_pair's_order": {"agree": 2, "disagree": 1}, "mean_difference": -0.07, "mean_absolute_difference_as_percent_of_the_mean_size": 2.9, "mean_absolute_difference_in_changes_between_members_as_percent_of_their_mean_size": 260.0}, "CCSD(T) against ωB97M-V": {"on_each_member's_sign": {"agree": 2, "disagree": 0}, "on_each_pair's_order": {"agree": 1, "disagree": 0}, "mean_difference": 0.15, "mean_absolute_difference_as_percent_of_the_mean_size": 1.9, "mean_absolute_difference_in_changes_between_members_as_percent_of_their_mean_size": 8.0}}}, {"quantity": "the adiabatic ionisation energy, in eV", "methods_and_checks": ["Single points in PySCF, in a triple-zeta basis with diffuse functions (quadruple zeta for CCSD(T)), on ωB97X-D3(BJ) structures, with a shared spin–orbit shift and, unless the value is vertical, zero-point energy. A member may never have been made. Each ion has the lowest form that any start reached. Other isomers weren't searched for, and may lie lower. The check that follows covers only the members that are marked as within it. On 23 measured adiabatic ionisation energies of transition metals' compounds (small oxides, carbonyls, Cp compounds and three monofluorides), ωB97M-V is off by a mean of 0.22 eV (2.9%), which passes the limit of 5% that was set beforehand, as do its trends."], "members": [{"member": "MoCl", "ωB97M-V": 7.99, "PBE0-D3(BJ)": 8.14, "r²SCAN-D4": 8.31, "B2GP-PLYP-D3(BJ)": 8.03, "CCSD(T)": 8.14}, {"member": "Mo(NtBu)Cl", "note": "In the reference determinant of B2GP-PLYP-D3(BJ), Mo(NtBu)Cl⁺ is a mixture of spins (⟨S²⟩ is 2.28, against 2.00 for a pure triplet), which makes B2GP-PLYP-D3(BJ) less sure.", "ωB97M-V": 7.33, "PBE0-D3(BJ)": 7.31, "r²SCAN-D4": 7.29, "B2GP-PLYP-D3(BJ)": 7.32, "CCSD(T)": 7.41}, {"member": "Mo(NtBu)2Cl", "note": "In the reference determinant of B2GP-PLYP-D3(BJ), Mo(NtBu)2Cl is a mixture of spins (⟨S²⟩ is 0.91, against 0.75 for a pure doublet), which makes B2GP-PLYP-D3(BJ) less sure.", "ωB97M-V": 7.39, "PBE0-D3(BJ)": 7.23, "r²SCAN-D4": 7.16, "B2GP-PLYP-D3(BJ)": 6.83}], "agreement": {"margin": 0.05, "all methods": {"on_each_member's_sign": {"agree": 3, "disagree": 0}, "on_each_pair's_order": {"agree": 2, "disagree": 1}}, "PBE0-D3(BJ) against ωB97M-V": {"on_each_member's_sign": {"agree": 3, "disagree": 0}, "on_each_pair's_order": {"agree": 2, "disagree": 1}, "mean_difference": -0.01, "mean_absolute_difference_as_percent_of_the_mean_size": 1.5, "mean_absolute_difference_in_changes_between_members_as_percent_of_their_mean_size": 47.0}, "r²SCAN-D4 against ωB97M-V": {"on_each_member's_sign": {"agree": 3, "disagree": 0}, "on_each_pair's_order": {"agree": 2, "disagree": 1}, "mean_difference": 0.0167, "mean_absolute_difference_as_percent_of_the_mean_size": 2.6, "mean_absolute_difference_in_changes_between_members_as_percent_of_their_mean_size": 83.3}, "B2GP-PLYP-D3(BJ) against ωB97M-V": {"on_each_member's_sign": {"agree": 3, "disagree": 0}, "on_each_pair's_order": {"agree": 2, "disagree": 1}, "mean_difference": -0.177, "mean_absolute_difference_as_percent_of_the_mean_size": 2.7, "mean_absolute_difference_in_changes_between_members_as_percent_of_their_mean_size": 90.9}, "CCSD(T) against ωB97M-V": {"on_each_member's_sign": {"agree": 2, "disagree": 0}, "on_each_pair's_order": {"agree": 1, "disagree": 0}, "mean_difference": 0.115, "mean_absolute_difference_as_percent_of_the_mean_size": 1.5, "mean_absolute_difference_in_changes_between_members_as_percent_of_their_mean_size": 10.6}}}, {"quantity": "the adiabatic electron affinity, in eV", "methods_and_checks": ["Single points in PySCF, in a triple-zeta basis with diffuse functions (quadruple zeta for CCSD(T)), on ωB97X-D3(BJ) structures, with a shared spin–orbit shift and, unless the value is vertical, zero-point energy. A member may never have been made. Each ion has the lowest form that any start reached. Other isomers weren't searched for, and may lie lower. The check that follows covers only the members that are marked as within it. On 36 measured adiabatic electron affinities of transition metals' compounds (mostly oxides and carbonyls, with only two halides), ωB97M-V is off by a mean of 0.20 eV (9.8%), which passes the limit of 12% that was set beforehand, as do its trends."], "members": [{"member": "MoCl", "note": "The quintet of MoCl⁻ lies too close to its septet to be sure of its spin.", "ωB97M-V": 1.12, "PBE0-D3(BJ)": 1.14, "r²SCAN-D4": 1.17, "B2GP-PLYP-D3(BJ)": 1.08, "CCSD(T)": 1.23}, {"member": "Mo(NtBu)Cl", "note": "In the reference determinant of B2GP-PLYP-D3(BJ), Mo(NtBu)Cl⁻ is a mixture of spins (⟨S²⟩ is 2.17, against 2.00 for a pure triplet), which makes B2GP-PLYP-D3(BJ) less sure.", "ωB97M-V": 1.38, "PBE0-D3(BJ)": 1.01, "r²SCAN-D4": 0.9, "B2GP-PLYP-D3(BJ)": 1.34, "CCSD(T)": 1.34}, {"member": "Mo(NtBu)2Cl", "note": "In the reference determinant of B2GP-PLYP-D3(BJ), Mo(NtBu)2Cl is a mixture of spins (⟨S²⟩ is 0.91, against 0.75 for a pure doublet), which makes B2GP-PLYP-D3(BJ) less sure.", "ωB97M-V": 1.75, "PBE0-D3(BJ)": 1.48, "r²SCAN-D4": 1.44, "B2GP-PLYP-D3(BJ)": 1.68}], "agreement": {"margin": 0.05, "all methods": {"on_each_member's_sign": {"agree": 3, "disagree": 0}, "on_each_pair's_order": {"agree": 2, "disagree": 1}}, "PBE0-D3(BJ) against ωB97M-V": {"on_each_member's_sign": {"agree": 3, "disagree": 0}, "on_each_pair's_order": {"agree": 2, "disagree": 1}, "mean_difference": -0.207, "mean_absolute_difference_as_percent_of_the_mean_size": 15.5, "mean_absolute_difference_in_changes_between_members_as_percent_of_their_mean_size": 61.9}, "r²SCAN-D4 against ωB97M-V": {"on_each_member's_sign": {"agree": 3, "disagree": 0}, "on_each_pair's_order": {"agree": 2, "disagree": 1}, "mean_difference": -0.247, "mean_absolute_difference_as_percent_of_the_mean_size": 19.8, "mean_absolute_difference_in_changes_between_members_as_percent_of_their_mean_size": 84.1}, "B2GP-PLYP-D3(BJ) against ωB97M-V": {"on_each_member's_sign": {"agree": 3, "disagree": 0}, "on_each_pair's_order": {"agree": 3, "disagree": 0}, "mean_difference": -0.05, "mean_absolute_difference_as_percent_of_the_mean_size": 3.5, "mean_absolute_difference_in_changes_between_members_as_percent_of_their_mean_size": 4.8}, "CCSD(T) against ωB97M-V": {"on_each_member's_sign": {"agree": 2, "disagree": 0}, "on_each_pair's_order": {"agree": 1, "disagree": 0}, "mean_difference": 0.035, "mean_absolute_difference_as_percent_of_the_mean_size": 6.0, "mean_absolute_difference_in_changes_between_members_as_percent_of_their_mean_size": 57.7}}}, {"quantity": "the peak of the total cross section for ionisation by electrons, in Å²", "methods_and_checks": ["The binary-encounter-Bethe (BEB) model, on PySCF's Hartree–Fock orbitals with its threshold moved to DFT's ionisation energy, or on G₀W₀'s levels from ωB97X-D3(BJ). Both have core potentials beyond Ne. On 1 measured peak cross section of a transition metal's compound, BEB on Hartree–Fock's levels is off by 0.30 Å² (2.0%), but that is too few to judge."], "members": [{"member": "MoCl", "BEB on Hartree–Fock's levels": 9.2, "BEB on G₀W₀'s levels": 10.6}, {"member": "Mo(NtBu)Cl", "BEB on Hartree–Fock's levels": 19.7, "BEB on G₀W₀'s levels": 22.9}, {"member": "Mo(NtBu)2Cl", "note": "In the reference determinant of B2GP-PLYP-D3(BJ), Mo(NtBu)2Cl is a mixture of spins (⟨S²⟩ is 0.91, against 0.75 for a pure doublet), which makes B2GP-PLYP-D3(BJ) less sure.", "BEB on Hartree–Fock's levels": 31.5, "BEB on G₀W₀'s levels": 36.5}], "agreement": {"BEB on G₀W₀'s levels against BEB on Hartree–Fock's levels": {"on_each_member's_sign": {"agree": 3, "disagree": 0}, "on_each_pair's_order": {"agree": 3, "disagree": 0}, "mean_difference": 3.2, "mean_absolute_difference_as_percent_of_the_mean_size": 15.9, "mean_absolute_difference_in_changes_between_members_as_percent_of_their_mean_size": 16.1}}}, {"quantity": "the mean static electronic polarisability, in Å³", "methods_and_checks": ["ωB97M-V without its VV10 term, in PySCF, with all electrons in x2c-TZVPPall and diffuse functions. The polarisability is the electronic part alone, from the dipole in small static fields. The check that follows covers only the members that are marked as within it. On 16 measured polarisabilities (of hydrides, halides, three metallocenes and OsO4), ωB97M-V is off by a mean of 0.31 Å³ (3.6%), which passes the limit of 6% that was set beforehand, as do its trends."], "members": [{"member": "MoCl", "ωB97M-V": 10.2}, {"member": "Mo(NtBu)Cl", "ωB97M-V": 18.3}, {"member": "Mo(NtBu)2Cl", "note": "In the reference determinant of B2GP-PLYP-D3(BJ), Mo(NtBu)2Cl is a mixture of spins (⟨S²⟩ is 0.91, against 0.75 for a pure doublet), which makes B2GP-PLYP-D3(BJ) less sure.", "ωB97M-V": 26.7}]}]}